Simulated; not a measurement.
{"property": "migration barrier of a dopant or an impurity", "host": "LiTaO3", "host_structure": "rhombohedral", "guest": "Cu", "defect": "interstitial Cu", "charge": 1, "unpaired_electrons": 0, "choice_of_charge": "A rough first look in r²SCAN tried the charges +2, +1 and 0, and set aside 0, for which it had no lowest form that held its carriers. This one was taken as the lowest of the rest over part of the gap. It needn't be the stable one at a given Fermi level.", "definition": "The highest point of the lowest path that was found on which the guest can travel without end in at least one direction, counted from the defect's lowest form (a form is a relaxed local minimum), at a fixed charge and spin. As for diffusion in equilibrium, the path needn't pass through that form, though a guest that starts there has to get out of it first. The guest may take a host atom's site while that atom stays beside it (within 3.3 Å for the lowest form, unless the path has a lower one, and about 4.7 Å on the way, or 0.3 Å more in the larger cell). It leaves out the energy to form the defect, and any trapping at others.", "method": "Plane-wave PAW DFT in our DFT code, on the host's r²SCAN lattice, with the supercell fixed and all atoms free. Forms were relaxed from many starts and joined by climbing-image elastic bands, in r²SCAN at 420 eV, in 80 sites with one mean-value k-point. The search then went on from its low forms and hops in 250 sites with the Γ point. In all it took 97 relaxations and 50 bands in r²SCAN. r²SCAN's barrier is from single points on the deciding structures, at 520 eV with one mean-value k-point. HSE06's adds to each of those the change from r²SCAN to HSE06 in the 80-site cell, where both relaxed the forms and the bands. HSE06 had no search of its own. The barrier has no spin polarisation. Single points at 420 eV, with the searches' k-points, then tested the lowest form and the highest saddle against r²SCAN's triplet and, if that lay under 2.5 eV above, against a start with opposite spins. Warnings about magnetism can come from those. A charged cell has a uniform background, and no correction, which would nearly cancel in a barrier. There is no zero-point, thermal, spin–orbit or added dispersion term.", "known_errors": "Against measured barriers of interstitials, r²SCAN missed 13 in covalent semiconductors, mostly silicon, by 0.11 eV on average (at worst 0.75 too low); 5 of H, Li and He in TiO₂, SnO₂ and In₂O₃ by 0.42 eV on average (at worst 1.15 too low); and 10 loosely measured ones, most in nitrides, by 0.43 eV on average (at worst 1.15 too low). HSE06 did about as well. None was of a halogen or in HfO₂, ZrO₂ or Al₂O₃, and a measured barrier can include trapping or be along a harder direction. The search can miss a lower form or path. A second one, with other random starts and twice the effort, moved 3 of 97 barriers by over 0.1 eV. VASP, on the same structures, came within 0.02 eV of 18 r²SCAN barriers of closed-shell defects in hosts with a gap, on average, and 0.11 at worst.", "migration_barrier_eV": {"r2SCAN": 0.69, "HSE06": 0.76}, "r2SCAN_barrier_is_for_travel": "within the (0 0 1) plane", "directions": {"about": "These are r²SCAN's as relaxed, and those by extent count from form A. Directions and planes are in the conventional cell, and stand for their equivalents, which together may span more dimensions than one path does. All but the lowest had a lighter search, and so are upper bounds.", "r2SCAN_barriers_by_extent_of_travel_eV": {"within the (0 0 1) plane": 0.69, "in all three dimensions": 1.36}}, "path": {"about": "Structures and energies here are r²SCAN's as relaxed, before the final single points, and energies count from form A. A letter stands for all of a form's copies by symmetry, and a hop may be taken either way. Up to five of the lowest forms are listed, with those on the path. Other atoms than those named may lie well off their sites.", "forms": {"A": {"r2SCAN_energy_eV": 0.0, "is": "Cu 0.6 Å from a site of Li, with a displaced Li atom 3.2 Å from it. Nearest to the guest are 3 O at 1.98 to 2.00 Å."}, "B": {"r2SCAN_energy_eV": 0.46, "is": "Cu between the sites. Nearest to the guest are 6 O at 2.08 to 2.26 Å, 1 Li at 2.09 Å and 1 Ta at 2.56 Å."}, "C": {"r2SCAN_energy_eV": 0.56, "is": "Cu 0.5 Å from a site of Li, with a displaced Li atom 2.1 Å from it. Nearest to the guest are 6 O at 2.06 to 2.28 Å and 1 Li at 2.14 Å."}}, "hops": [{"hop": 1, "between": ["B", "C"], "largest_moves": "Cu by 2.9 Å and Li by 1.6 Å", "r2SCAN_energies_along_it_eV": [0.46, 0.52, 0.59, 0.66, 0.69, 0.65, 0.6, 0.56], "is_the_highest": true}], "a_sequence_of_hops_that_repeats": [1, 1], "at_the_highest_saddle": "Nearest to the guest are 2 O at 1.80 to 1.82 Å.", "r2SCAN_top_of_the_lowest_path_found_that_passes_through_A_as_relaxed_eV": 0.74}, "r2SCAN_as_relaxed_by_sites_in_the_supercell_eV": {"80": 0.72, "250": 0.69, "80, for the larger cell's form and saddle": 0.72}, "structures": {"about": "The cells are the host's r²SCAN ones. The atoms are those within 4.5 Å of the guest, in Å from it, as r²SCAN relaxed them. The saddle needn't lie beside the lowest form.", "space_group": "R3c (161)", "conventional_cell_ang": [[5.137, 0.0, 0.0], [-2.568, 4.449, 0.0], [0.0, 0.0, 13.802]], "supercell_ang": [[0.0, 0.0, -13.802], [0.0, 14.829, 4.601], [12.842, 7.414, -4.601]], "lowest_form": ["Cu 0.00 0.00 0.00", "O 0.91 1.76 0.08", "O 0.97 -1.73 0.05", "O -1.99 -0.05 0.07", "O 1.58 -0.16 -2.32", "O -0.69 1.45 -2.31", "O -0.92 -1.40 -2.30", "O 1.62 0.21 2.36", "O -1.03 1.33 2.36", "O -0.70 -1.52 2.40", "Ta 2.57 1.50 1.03", "O 3.16 -0.05 0.04", "O -1.59 -2.74 0.03", "Ta -2.61 1.52 1.02", "Ta 2.55 -1.45 -1.31", "Li -0.02 -2.95 -1.31", "O -1.60 2.81 0.04", "Ta -0.04 -3.00 1.21", "Ta -0.04 2.95 -1.32", "Ta -2.58 -1.48 -1.31", "Ta -0.02 0.04 3.34", "Li 2.56 -1.48 1.69", "Li -0.01 2.99 1.69", "Li -2.63 -1.45 1.69", "Ta -0.02 0.00 -3.59", "O 1.80 -2.99 -2.25", "Li 2.55 1.49 -2.93", "Li -2.60 1.49 -2.93", "O 1.61 3.18 -2.26", "O 1.91 2.92 2.36", "O 1.56 -3.11 2.39", "O -3.57 -0.16 -2.26", "O -3.52 0.23 2.36", "O 3.47 -2.75 0.04", "O -4.14 -1.66 0.04", "O 0.60 4.42 0.03", "O 0.58 -4.44 0.04", "Li -0.03 -2.96 -3.37"], "highest_saddle": ["Cu 0.00 0.00 0.00", "O -0.92 0.73 -1.36", "O 0.55 -1.06 1.37", "O 0.10 1.90 1.24", "Li 1.23 0.65 -2.03", "Li -1.56 -0.95 1.77", "O -0.49 -2.23 -1.18", "O 2.09 -1.09 -1.09", "Ta 1.18 0.64 2.29", "Ta -1.54 2.17 -0.12", "Ta 1.12 -2.49 -0.16", "O -2.38 0.81 1.21", "Ta -1.48 -0.94 -2.48", "O 2.75 0.78 1.22", "O 2.01 2.25 -1.10", "O -3.03 -1.08 -1.17", "O 0.18 -0.70 -3.43", "O -0.48 0.38 3.48", "O -0.47 3.42 -1.08", "Li 1.11 3.53 0.55", "O -2.47 -2.58 1.22", "Li 3.65 -0.92 0.54", "Li -1.47 2.05 2.87", "Li 1.12 -2.36 2.88", "O 0.17 -3.72 1.17", "O 2.69 -2.59 1.17", "O 0.49 2.02 -3.42", "O -3.16 2.30 -1.08", "O 2.04 -0.68 3.57", "Ta 3.67 2.06 -0.16", "O -2.48 0.37 -3.46", "O -0.85 -2.40 3.45", "O -2.14 3.53 1.20", "O 2.66 0.40 -3.41", "Li -4.03 0.58 -1.77", "Ta 1.11 3.55 -2.45", "O 1.78 2.02 3.55", "O 4.29 0.52 -1.10", "O 1.78 -3.96 -1.11"]}, "warnings_in_any_run_including_those_set_aside": {"cutoff_below_recommended": "The cutoff of 420 eV is below the recommended 500 eV.", "changed_orbitals": "An atom's p, d or f electrons moved to other orbitals or atoms between two SCF runs.", "neb_end_point": "The last end point has a residual force of 0.123 eV/Å, so the barrier from this end point is underestimated."}, "run_times": ["a first look at one charge, with several r²SCAN relaxations side by side, in our DFT code (81 atoms): 282 s on 16 vCPUs (AMD EPYC).", "a stretch of the search, which is many r²SCAN relaxations and elastic bands, in our DFT code, 2 runs (81 to 251 atoms): 1,751 to 4,641 s each on 16 vCPUs (AMD EPYC).", "r²SCAN single point, in our DFT code, 2 runs (81 atoms): 15 to 18 s each on 16 vCPUs (AMD EPYC).", "r²SCAN single point, at the higher cutoff and on the finer mesh, in our DFT code, 2 runs (251 atoms): 61 to 82 s each on 16 vCPUs (AMD EPYC).", "relaxations in r²SCAN and then in HSE06, in our DFT code (81 atoms): 61 s on 16 vCPUs (AMD EPYC).", "elastic bands in r²SCAN and then in HSE06, with their ends' relaxations, in our DFT code (81 atoms): 366 s on 16 vCPUs (AMD EPYC).", "HSE06 single point, in our DFT code (81 atoms): 39 s on 16 vCPUs (AMD EPYC).", "r²SCAN single points that test a closed shell against spin-polarised states, in our DFT code, 3 runs (81 to 251 atoms): 50 to 220 s each on 16 vCPUs (AMD EPYC)."]}